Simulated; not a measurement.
{"formula": "ErSc2In3Se6", "space_group": "C2/m", "property": "effective masses", "method": {"name": "r²SCAN+rVV10 without spin–orbit coupling or phonons, as the bare bands' conductivity masses, averaged over each edge's carriers at 300 K", "program": "Our DFT code and BoltzTraP2 26.3.1", "known_error": "We have no test with 4f electrons in the core, and in our tests against HSE06 with spin–orbit coupling, r²SCAN's mean masses were 8% off for the electrons of 12 semiconductors and 13% off for the holes of nine, which were mostly too light."}, "notes": ["A carrier's mass is the harmonic mean over directions.", "The distance to the next band is the least at one k-point, among the states within 0.1 eV of the edge.", "Spin–orbit coupling on its heavy atoms can change the masses markedly.", "Real 4f levels, which are left out, can lie within the gap, and then take the place of a band edge.", "Coordinates of k are in the reciprocal axes of the conventional cell.", "The remaining notes are on the crystal's structure and ground state.", "Er is calculated as trivalent, with its 4f electrons held in the core, so their moment and levels are left out. Its PAW file is pslibrary's, regenerated with an added f projector that was set by agreement with VASP."], "caution": "Some of these results are doubtful; see the notes after them.", "structure": {"cell": {"a": 6.847, "b": 11.845, "c": 7.963, "beta": 106.6}, "sites": [["Er", "2a", 0, 0, 0], ["Sc", "4g", 0, 0.3332, 0], ["In", "2d", 0, 0.5, 0.5], ["In", "4h", 0, 0.1633, 0.5], ["Se", "4i", 0.2769, 0, 0.7997], ["Se", "8j", 0.2395, 0.1718, 0.2041]], "relaxed_in": "r²SCAN+rVV10", "starting_structure": "a calculated one from the Alexandria database"}, "values": {"electron_mass_mₑ": 0.98, "electron_masses_by_direction_mₑ": {"along b": 0.69, "at 2° from a": 0.7, "at 2° from the normal to the ab plane": 5.2}, "electron_density_of_states_mass_mₑ": 2.5, "effective_density_of_conduction_states_at_300_K_per_cm3": 1e+20, "conduction_bottom_at": "zone-boundary point k = (0, 1, 0.5)", "distance_to_the_next_conduction_band_eV": 0.01, "hole_mass_mₑ": 0.22, "hole_masses_by_direction_mₑ": {"normal to the ab plane": 0.11, "along a": 0.41, "along b": 0.42}, "hole_density_of_states_mass_mₑ": 0.26, "effective_density_of_valence_states_at_300_K_per_cm3": 3.3e+18, "valence_top_at": "zone-boundary point k = (0, 0, 0.5)", "distance_to_the_next_valence_band_eV": 1.52}, "ground_state": {"method": "r²SCAN+rVV10", "program": "our DFT code", "energy_above_hull_meV_per_atom": 39, "magnetic_order_without_4f_moments": "none"}, "notes_on_the_results": {"notes": ["HSE06 puts the conduction bottom at zone-boundary point k = (0, 1, 0), so the electrons' masses may differ from these.", "The remaining notes are on the crystal's structure and ground state.", "In r²SCAN+rVV10, a gap as narrow as this crystal's is often half the real one, or less."]}, "run_times": {"this_property": ["Our DFT code, r²SCAN+rVV10 single point with band energies, 6 runs (12 atoms, 84 k-points): from 8 s (bands at 55 k-points) to 45 s (bands at 320 k-points) on 16 vCPUs, summing to 2.0 min.", "BoltzTraP2, band interpolation and Boltzmann transport (12 atoms, 6 bands, 636 irreducible k-points): 23 s on 4 vCPUs (AMD EPYC).", "Together these used 33 vCPU-minutes."]}}